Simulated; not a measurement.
{"formula": "La3Rh6Bi5", "space_group": "Pmmn", "property": "relaxed structure and formation energy", "method": {"name": "r²SCAN", "program": "dft", "known_error": "On compounds other than oxides and halides in our tests, it missed measured formation enthalpies by 0.06 eV per atom and volumes by 1.6% on average. Its competing phases and elements may have used any of our builds. Put on one zero, their energies agreed within 0.13 meV per atom in nine of ten, but about one magnetic run in fifty ended in another state."}, "notes": ["DFT took every step of the relaxation. No distortion of lower symmetry was looked for, except any that an order of spins or orbitals brings, so the crystal may be unstable against one.", "The values with spin–orbit coupling rest on a further run, with no atom moved. All the others leave it out. In our tests on four compounds of Pb, formation energies lay 0.12 eV per atom below measured enthalpies on average without the coupling, and 0.03 below with it.", "The hull is built from a list of measured and predicted phases of these elements, in the same method. Most of those were relaxed by a learned potential and then loosely by DFT, which in a few left the potential's cell as it was.", "In our tests the cohesive energies of 22 transition metals missed by 0.4 eV per atom on average, and a compound carries its elements' errors in proportion.", "Without spin–orbit coupling, which lowers free atoms of Tl, Pb, Bi and Po, the cohesive energy is too high.", "The states at the Fermi level are averaged over about 0.1 eV.", "A label such as La1 counts that element's sites, in the structure's order.", "The formation energy is relative to double hcp La, fcc Rh and rhombohedral Bi.", "Our list of phases has no other structure of this formula, so none was compared."], "values": {"formation_energy_eV_per_atom": -0.613, "energy_above_hull_meV_per_atom": 23, "cohesive_energy_eV_per_atom": 4.6, "band_gap_eV": 0.0, "states_at_fermi_level_per_eV_per_atom": 0.56, "unenhanced_sommerfeld_coefficient_mJ_per_K2_per_mol_of_atoms": 1.33, "density_g_per_cm3": 10.66, "volume_Å3_per_atom": 23.14, "magnetic_order": "none", "formation_energy_with_spin_orbit_eV_per_atom": -0.57, "band_gap_with_spin_orbit_eV": 0.0, "states_at_fermi_level_with_spin_orbit_per_eV_per_atom": 0.57, "dimensions_of_bonding": 3, "is_polar": false, "nearest_neighbours_Å": {"Rh–Bi": 2.66, "Rh–Rh": 2.78, "La–Rh": 3.07, "La–Bi": 3.3}, "neighbours": {"La1": "6 Bi (2 at 3.30 and 4 at 3.43 Å) and 10 Rh at 3.34 to 3.81 Å", "La2": "7 Rh (2 at 3.07 and 5 at 3.63 to 3.69 Å) and 6 Bi (2 at 3.36, 2 at 3.38 and 2 at 3.44 Å) [1 more Bi at 3.77 Å]", "Rh1 and Rh3": "4 Bi at 2.66 to 2.72 Å, 4 Rh at 3.06 to 3.20 Å and 4 La at 3.63 to 3.81 Å", "Rh2": "2 Rh at 2.78 Å, 4 Bi at 2.81 Å and 4 La (2 at 3.34 and 2 at 3.64 Å)", "Rh4": "4 Bi (1 at 2.66, 1 at 2.81 and 2 at 2.84 Å), 1 Rh at 2.78 Å and 4 La (2 at 3.07 and 2 at 3.43 Å)", "Bi1": "4 Rh at 2.72 Å and 4 La at 3.44 Å", "Bi2": "5 Rh (3 at 2.81 and 2 at 2.84 Å) and 3 La (1 at 3.30 and 2 at 3.36 Å) [1 more La at 3.77 Å]", "Bi3": "5 Rh (3 at 2.66, 1 at 2.67 and 1 at 2.69 Å) and 4 La (2 at 3.38 and 2 at 3.43 Å)"}, "shortest_distances_of_other_pairs_Å": {"Bi–Bi": 3.48}, "lowest_mixture_of_other_formulas": [{"formula": "La2Rh3Bi2", "space_group": "I2_13", "share_of_atoms": 0.667, "formation_energy_eV_per_atom": -0.778, "structure_is_from": "Alexandria"}, {"formula": "RhBi", "space_group": "P6_3/mmc", "share_of_atoms": 0.286, "formation_energy_eV_per_atom": -0.192, "structure_is_from": "the Materials Project"}, {"formula": "LaBi", "space_group": "Fm-3m", "share_of_atoms": 0.048, "formation_energy_eV_per_atom": -1.312, "structure_is_from": "the Materials Project"}], "energy_above_that_mixture_meV_per_atom": 23}, "structure": {"origin_choice": 2, "cell": {"a": 4.376, "b": 13.207, "c": 11.21}, "sites": [["La", "2a", 0.25, 0.25, 0.2654], ["La", "4e", 0.25, 0.5706, 0.2637], ["Rh", "2b", 0.25, 0.75, 0.0126], ["Rh", "2b", 0.25, 0.75, 0.51], ["Rh", "4e", 0.25, 0.0885, 0.9935], ["Rh", "4e", 0.25, 0.5684, 0.6351], ["Bi", "2a", 0.25, 0.25, 0.8426], ["Bi", "4e", 0.25, 0.1182, 0.5155], ["Bi", "4e", 0.25, 0.5869, 0.8711]], "relaxed_in": "r²SCAN", "before_relaxation": {"source": "a calculated one from the Alexandria database", "space_group": "Pmmn", "origin_choice": 2, "cell": {"a": 4.532, "b": 13.792, "c": 10.418}, "sites": [["La", "2a", 0.25, 0.25, 0.2413], ["La", "4e", 0.25, 0.5676, 0.2554], ["Rh", "2b", 0.25, 0.75, 0.0321], ["Rh", "2b", 0.25, 0.75, 0.5195], ["Rh", "4e", 0.25, 0.1085, 0.9843], ["Rh", "4e", 0.25, 0.5656, 0.6275], ["Bi", "2a", 0.25, 0.25, 0.807], ["Bi", "4e", 0.25, 0.1199, 0.5109], ["Bi", "4e", 0.25, 0.5809, 0.8862]]}}, "notes_on_the_results": {"notes": ["Started from a learned potential's guess instead, DFT ends with 14 of the 28 atoms over 0.15 Å from the places that are given, by up to 0.31 Å for Bi, in a cell that is strained by up to 8%. That is 147 meV higher for all 28 atoms together, though on another k-mesh.", "No lower state came from starting with parallel or opposed spins."]}, "run_times": {"relaxation_and_ground_state": ["The learned potential PET-MAD, first guess at the structure, which DFT may not use (28 atoms): 16 s on 4 vCPUs (AMD EPYC).", "r²SCAN single point, 2 runs (28 atoms, 16 k-points, spin-polarised): 81 to 84 s each on 4 vCPUs (Intel Xeon).", "r²SCAN single point, 27 runs: from 11 s (28 atoms, 48 k-points, light settings) to 2.0 min (56 atoms, 24 k-points, spin-polarised, light settings) on 16 vCPUs (Intel Xeon), summing to 23 min.", "r²SCAN relaxation, 3 runs (28 atoms): from 26 s (30 k-points, 9 steps) to 95 s (72 k-points, 8 steps) on 16 vCPUs (Intel Xeon), summing to 2.8 min.", "r²SCAN single point with band energies (28 atoms, 84 k-points, bands at 102 k-points): 78 s on 16 vCPUs (Intel Xeon).", "r²SCAN single point with density of states (28 atoms, 32 k-points, 256-point k-mesh for the density of states): 46 s on 16 vCPUs (Intel Xeon).", "r²SCAN+SOC single point with density of states (28 atoms, 32 k-points, 256-point k-mesh for the density of states): 3.3 min on 16 vCPUs (Intel Xeon).", "Together these used 8.5 vCPU-hours."]}}